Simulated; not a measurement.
{"formula": "TeO2", "space_group": "P4_12_12", "property": "a dopant's or impurity's charge states, levels and formation energy", "of": {"defect": "interstitial Cr"}, "series": ["Guests between the atoms in TeO2 (P4_12_12)", "Cr between the atoms in different crystals"], "results": {"r²SCAN": {"method": {"name": "r²SCAN supercell at one k-point, searched from several starting structures in PBEsol, corrected for its size, and set against HSE06's band edges", "program": "VASP 6.6.1 for the supercells and the alignment of the band edges, and our DFT code for the host's permittivities, gap in HSE06 and competing phases, with our own scripts for the search, the relaxations and the size correction", "known_error": "As it's run here, against 10 measured levels of interstitials (all in Si or Ge), this method was 0.08 eV off on average, or 7% of the gap (18% at worst), where guessing mid-gap is 27% off. Any that it didn't find in the gap (2) count as at its edge. That passed our mark. The tests of the method as it's run here weren't blind: the calculation, and our rules for which values count, were refined after results on those cases had been seen, though nothing was fitted to them. Formation energies were checked only for 8 interstitial 3d metals in Si, and were 0.43 eV (16%) from measured ones on average, and mostly too low.", "formation_energies": "They are VASP's, and aren't shifted to our DFT code's, since no repeat in that code gave one. Only one of the host's elements is set by our DFT code's formation energy of the host. VASP's PAW files here are lighter, and on 247 binary compounds such files' formation energies differed from our DFT code's by 2% on average, but by up to 0.6 eV an ion in oxides."}, "values": {"stable_charges": null, "transition_levels": null, "formation_energy_with_fermi_level_at_valence_band_top_eV": null, "formation_energy_with_fermi_level_in_mid_gap_eV": null}}, "HSE06": {"method": {"name": "HSE06 supercell at one k-point, with the atoms relaxed from where r²SCAN left them after a search in PBEsol, and also from where the other hybrid did, and corrected for its size", "program": "Our DFT code, after the semilocal runs in VASP 6.6.1, with our own scripts for the search, the relaxations and the size correction", "known_error": "As it's run here, against 9 measured levels of interstitials (all in Si or Ge), this method was 0.13 eV off on average, or 12% of the gap (28% at worst), where guessing mid-gap is 26% off. Any that it didn't find in the gap (2) count as at its edge. That missed our pass mark, since it lacked over a fifth of the levels. It gave no value for 1 more. The tests of the method as it's run here weren't blind: the calculation, and our rules for which values count, were refined after results on those cases had been seen, though nothing was fitted to them."}, "values": {"stable_charges": null, "transition_levels": null}}, "DD-RSH-CAM": {"method": {"name": "DD-RSH-CAM supercell at one k-point, with the atoms relaxed from where r²SCAN left them after a search in PBEsol, and corrected for its size", "program": "Our DFT code, after the semilocal runs in VASP 6.6.1, with our own scripts for the search, the relaxations and the size correction", "known_error": "As it's run here, against 9 measured levels of interstitials (all in Si or Ge), this method was 0.23 eV off on average, or 20% of the gap (54% at worst), and mostly too high, where guessing mid-gap is 26% off. Any that it didn't find in the gap (2) count as at its edge. That missed our pass mark, since it lacked over a fifth of the levels. It gave no value for 1 more. The tests of the method as it's run here weren't blind: the calculation, and our rules for which values count, were refined after results on those cases had been seen, though nothing was fitted to them."}, "values": {"stable_charges": null, "transition_levels": null}}}, "explaining_quantities": {"about": "These are for the first supercell, and the charges that came out stable, except those whose energy is only an estimate. Each functional relaxes from the last one's structure, and stops once it's predicted to gain under 8 meV more (16 in r²SCAN, after its first step), so distances may be a few hundredths of an Å off its own minimum, or still the last one's. One k-point can split bonds that should be equal, by as much as 6% for a soft centre in a narrow gap, and so a splitting of that size doesn't show a real distortion. A guest's move off its site may be false too. Orbitals are Kohn–Sham ones at the supercell's one k-point, which misses the band edges, and count from that functional's own valence-band top with no correction for the cell's charge, so they aren't transition levels. The nearest atoms needn't all be bonded.", "host_band_edges_on_r²SCAN's_structure_with_the_mean_potentials_aligned": {"r²SCAN": {"valence_band_top_eV": 0.0, "conduction_band_bottom_eV": 3.41}, "HSE06": {"valence_band_top_eV": -0.56, "conduction_band_bottom_eV": 3.61}}, "r²SCAN": {"moments_and_shares": "within VASP's atomic spheres", "by_charge": {"+4": {"is_settled": false, "nearest_atoms_Å": {"O": [1.71, 1.79, 1.93]}, "largest_move_of_a_host_atom_Å": 0.78, "the_cell's_moment_μB": 2, "moment_on_the_guest_μB": 1.84, "highest_filled_orbital": {"eV": 0.17, "percent_on_the_guest": 52}, "lowest_empty_orbital": {"eV": 1.67, "percent_on_the_guest": 68}}, "+3": {"is_settled": false, "nearest_atoms_Å": {"O": [1.89, 1.91, 1.96, 2.05, 2.11]}, "largest_move_of_a_host_atom_Å": 0.44, "the_cell's_moment_μB": 3, "moment_on_the_guest_μB": 2.6, "highest_filled_orbital": {"eV": 0.46, "percent_on_the_guest": 66}, "lowest_empty_orbital": {"eV": 2.64, "percent_on_the_guest": 64}}, "+2": {"is_settled": false, "nearest_atoms_Å": {"O": [1.94, 2.0, 2.06, 2.11]}, "largest_move_of_a_host_atom_Å": 0.42, "the_cell's_moment_μB": 4, "moment_on_the_guest_μB": 3.21, "highest_filled_orbital": {"eV": 1.5, "percent_on_the_guest": 74}, "lowest_empty_orbital": {"eV": 3.44}}, "-1": {"is_settled": false, "nearest_atoms_Å": {"O": [1.88, 1.9, 1.91, 2.34]}, "largest_move_of_a_host_atom_Å": 1.37, "the_cell's_moment_μB": 3, "moment_on_the_guest_μB": 2.62, "highest_filled_orbital": {"eV": 1.59, "percent_on_the_guest": 14}, "lowest_empty_orbital": {"eV": 3.0, "percent_on_the_guest": 65}}, "-2": {"is_settled": false, "nearest_atoms_Å": {"O": [1.91, 1.98], "Te": [2.71, 2.72]}, "largest_move_of_a_host_atom_Å": 0.88, "the_cell's_moment_μB": 4, "moment_on_the_guest_μB": 3.32, "highest_filled_orbital": {"eV": 1.55, "percent_on_the_guest": 81}, "lowest_empty_orbital": {"eV": 3.32, "percent_on_the_guest": 8}}}}, "HSE06": {"moments_and_shares": "Hirshfeld's and Voronoi's, in our DFT code", "by_charge": {"+4": {"is_settled": false, "nearest_atoms_Å": {"O": [1.68, 1.77, 1.91, 1.91]}, "largest_move_of_a_host_atom_Å": 0.81, "the_cell's_moment_μB": 2, "moment_on_the_guest_μB": 1.9, "highest_filled_orbital": {"eV": -0.06, "percent_on_the_guest": 2}, "lowest_empty_orbital": {"eV": 2.84, "percent_on_the_guest": 59}}, "+3": {"is_settled": false, "nearest_atoms_Å": {"O": [1.88, 1.9, 1.95, 2.03, 2.1]}, "largest_move_of_a_host_atom_Å": 0.44, "the_cell's_moment_μB": 3, "moment_on_the_guest_μB": 2.75, "highest_filled_orbital": {"eV": -0.07, "percent_on_the_guest": 7}, "lowest_empty_orbital": {"eV": 3.64, "percent_on_the_guest": 53}}, "+2": {"is_settled": false, "nearest_atoms_Å": {"O": [1.94, 2.0, 2.06, 2.12]}, "largest_move_of_a_host_atom_Å": 0.45, "the_cell's_moment_μB": 4, "moment_on_the_guest_μB": 3.53, "highest_filled_orbital": {"eV": 1.0, "percent_on_the_guest": 66}, "lowest_empty_orbital": {"eV": 4.31, "percent_on_the_guest": 4}}, "-1": {"is_settled": false, "nearest_atoms_Å": {"O": [1.88, 1.89, 1.89, 2.33]}, "largest_move_of_a_host_atom_Å": 1.4, "the_cell's_moment_μB": 3, "moment_on_the_guest_μB": 2.82, "highest_filled_orbital": {"eV": 1.67, "percent_on_the_guest": 4}, "lowest_empty_orbital": {"eV": 3.97, "percent_on_the_guest": 46}}, "-2": {"is_settled": false, "nearest_atoms_Å": {"O": [1.96], "Te": [2.7, 2.74]}, "largest_move_of_a_host_atom_Å": 0.96, "the_cell's_moment_μB": 4, "moment_on_the_guest_μB": 3.71, "highest_filled_orbital": {"eV": 1.27, "percent_on_the_guest": 18}, "lowest_empty_orbital": {"eV": 4.12, "percent_on_the_guest": 5}}}}}, "structure": {"host": {"relaxed_in": "r²SCAN", "relaxed_by": "our DFT code", "cell": {"a": 4.844, "c": 7.703}, "sites": [["Te", "4a", 0.0299, 0.0299, 0], ["O", "8b", 0.1388, 0.2619, 0.1841]], "starting_structure": "a measured one from the Crystallography Open Database"}, "defect_in_r²SCAN": {"supercell_vectors_Å": [[-9.689, 0.0, 0.0], [0.0, -9.689, 0.0], [-4.844, -4.844, 7.703]], "the_16_nearest_atoms_from_the_guest_by_charge_Å": {"+4, not settled": [["O", 1.35, 0.73, -0.75], ["O", 0.54, -1.7, 0.02], ["O", 0.95, 0.13, 1.67], ["O", -1.15, 1.24, 0.93], ["O", -1.1, -0.74, -1.68], ["Te", 2.71, -0.22, 1.02], ["Te", -0.07, 2.54, -1.63], ["Te", -3.03, -0.31, 0.5], ["Te", 0.03, -2.81, -1.51], ["Te", -0.23, 2.13, 2.41], ["O", 0.54, 3.45, -0.1], ["O", -3.38, 0.86, -0.93], ["O", -1.8, -1.48, 2.89], ["O", 1.1, -2.1, -2.9], ["Te", -0.3, -2.93, 2.39], ["O", 3.2, 1.58, 1.4]], "+3, not settled": [["O", 0.89, -1.67, -0.09], ["O", 1.59, 0.76, -0.75], ["O", 1.06, 0.17, 1.65], ["O", -1.08, 1.47, 0.92], ["O", -0.92, -0.73, -1.75], ["Te", 2.71, -0.1, 0.7], ["Te", -2.83, -0.22, 0.49], ["Te", 0.18, 2.55, -1.61], ["Te", 0.33, -2.76, -1.55], ["Te", -0.09, 2.21, 2.37], ["O", -3.19, 0.92, -0.96], ["O", -1.6, -1.4, 2.84], ["O", 0.74, 3.52, -0.1], ["O", -1.29, -3.32, 1.0], ["Te", -0.08, -2.85, 2.37], ["Te", -2.13, -0.24, -3.18]], "+2, not settled": [["O", 1.14, -1.57, -0.17], ["O", 1.26, 0.35, 1.51], ["O", -1.05, 1.47, 1.0], ["O", -0.83, -0.79, -1.77], ["O", 2.11, 0.93, -1.02], ["Te", -2.71, -0.26, 0.55], ["Te", 2.84, 0.04, 0.48], ["Te", 0.41, 2.49, -1.57], ["Te", 0.5, -2.74, -1.52], ["Te", 0.06, 2.2, 2.36], ["O", -3.07, 0.89, -0.89], ["O", -1.44, -1.39, 2.86], ["O", 0.94, 3.45, -0.05], ["O", -1.1, -3.28, 0.99], ["Te", 0.07, -2.82, 2.38], ["Te", -2.02, -0.28, -3.18]], "-1, not settled": [["O", 0.47, -1.79, 0.3], ["O", -0.04, 0.19, -1.89], ["O", -0.11, 0.48, 1.85], ["O", 1.99, 1.06, -0.62], ["Te", -2.55, -0.13, 0.14], ["O", 0.08, 2.87, 0.52], ["O", -2.42, 1.32, -1.22], ["Te", 1.06, 1.75, -2.23], ["Te", 1.01, 2.06, 2.01], ["O", 2.22, -1.16, 2.29], ["Te", 0.95, -2.85, 1.8], ["Te", 3.49, -0.36, -0.13], ["O", -2.22, -1.56, -2.59], ["O", -2.71, -1.2, 2.37], ["O", -0.27, -2.21, 3.11], ["Te", 1.18, -3.13, -1.98]], "-2, not settled": [["O", -0.58, 1.6, 0.88], ["O", 1.02, -1.57, -0.64], ["Te", 2.7, 0.24, -0.18], ["Te", -2.71, 0.24, 0.05], ["O", -0.6, -0.85, -2.52], ["O", -0.9, -1.2, 2.47], ["O", 1.77, 0.6, 2.2], ["Te", 0.46, 2.34, 2.26], ["Te", 0.56, 2.46, -2.14], ["Te", 0.32, -2.76, 1.88], ["O", -2.51, 0.88, -2.1], ["O", 2.58, 0.98, -1.96], ["Te", 0.5, -2.59, -2.13], ["O", -1.07, -3.2, 0.7], ["O", 1.39, 3.33, -0.68], ["O", -3.15, -0.02, 1.98]]}}}, "notes": {"on all the methods": ["Charges from +6 to −4 were calculated, in a supercell of 48 atoms whose images lie 9.7 Å apart. There, at one mean-value k-point, away from Γ, VASP relaxed 65 defect structures with PBEsol, and then, with r²SCAN, the best at each charge that the defect held. A relaxation stops, often at its first step in the second functional, once it is predicted to gain under 4 meV more in the first or 8 meV in the second (16 after its first step), and that gain is counted. One that runs out of steps may have up to 50 meV left. The size correction (after Kumagai and Oba) uses a static permittivity of 19 to 24 by axis.", "Only its likeliest places were calculated, so a lower one may have been missed.", "A guest that takes a host atom's site, and leaves that atom between the others, can count as this defect too, but the search often misses such forms. The values aren't compared with those of the two as separate defects, which may cost less.", "Every value leaves out spin–orbit coupling, which in r²SCAN narrows the host's gap by 0.09 eV (3%).", "The host was relaxed with its symmetry kept. On a coarser k-mesh that both codes took, VASP's gap with the supercell's PAW files differs from our DFT code's in HSE06 by +0.014 eV (+0.3%), and in DD-RSH-CAM by −0.061 eV (−1.2%). The conduction-band bottom is set by our DFT code's gap, so depths below it from VASP's cells would change by as much against VASP's own.", "DD-RSH-CAM's share of exact exchange comes from the electronic permittivity in r²SCAN, and wasn't made self-consistent. Fitted to the screening in the random-phase approximation on r²SCAN's bands, its inverse range is 1.34 Å⁻¹.", "The search can miss a lower structure. In the quickest 59 settled defects of a random sample, twelve further random starting structures at each charge that they held lowered the least energy at some Fermi level by over 0.1 eV in 8, in r²SCAN's first supercell, and by up to 1.3 eV (26% of that gap). This record's search had no such random structures.", "To scale any error here, 0.1 eV is 2.4% of this crystal's gap in HSE06. The tests and other runs of ours that the methods' notes cite mostly used earlier builds of the programs."], "on r²SCAN": ["The band edges are HSE06's, by our DFT code, 4.2 eV apart, with the top placed by VASP. Aligned by the mean electrostatic potential, HSE06's valence-band top lies 0.56 eV below r²SCAN's, and its conduction-band bottom 0.20 eV above r²SCAN's, whose gap is 3.41 eV with the supercell's settings. Unless it is said below, a deep level stays put while those edges move, so its depth changes by that edge's shift.", "The defect's levels aren't settled, since at a charge of +6, +5, −3 and −4 a rearrangement reached the far half of the cell. Started from the same rearrangement, the perfect supercell gains nothing that matters in PBEsol, so the rearrangement is the defect's own, and reaches too far for this cell.", "The study goes on without counting those runs of the defect, so none of the numbers below is settled. That leaves no calculated state at a charge of −3 and −4, though one there may be stable. It may lie far lower, so any formation energy below may be far too high, and any charge beyond those that were calculated is a guess.", "At a charge of +4, with two unpaired electrons and 89% of the atoms' spin on one Cr, it has 4 O at 1.71 to 1.93 Å, and one Te atom has moved 0.8 Å away from it. At a charge of +3, with three unpaired electrons and 95% of the atoms' spin on one Cr, it has 5 O at 1.89 to 2.11 Å. At a charge of +2, with four unpaired electrons and 93% of the atoms' spin on one Cr, it has 4 O at 1.94 to 2.11 Å. At a charge of −1, with three unpaired electrons and 92% of the atoms' spin on one Cr, it has 3 O at 1.88 to 1.91 Å, and one Te atom has moved 1.4 Å away from it. At a charge of −2, with four unpaired electrons and 93% of the atoms' spin on one Cr, it has 2 O at 1.91 to 1.98 Å, and 4 O atoms have moved 0.7 to 0.9 Å off their sites.", "Where the energy is below zero, the defect would form until it had moved the Fermi level.", "Its luminescence isn't settled, since its levels aren't, so these numbers are only for information. The atoms then move, by 5.1 amu^½ Å in mass-weighted distance, and give 1.41 eV to phonons, so the emission peaks at 0.85 eV. Of that relaxation, 0.41 eV is the correction for the cell's size, mostly for the ions' polarisation beyond it. The motion and its forces are only those within the cell. By the forces that set off that motion, the phonons' mean energy is 35 meV, and so the Huang–Rhys factor is 40. That makes the band 0.53 eV wide at half its height in the cold, and 0.68 eV at 300 K. The two states' parabolas cross 0.13 eV up, which is the classical barrier to capture without light. Any error in HSE06's gap passes into these energies.", "At a charge of +6, +5, 0, −2, −3 and −4 at least one starting structure didn't settle, or moved atoms too far out for this cell, and is left out. Where Cr has a partly filled d or f shell, its levels are less sure, since r²SCAN misplaces such a shell. That near the conduction-band bottom, and at so high a charge, (−1/−2) may not lie in the gap at all, given the error of the correction for the cell's size.", "These further numbers aren't settled. States at a charge of +6, +5, −3 and −4 aren't counted, since a rearrangement reached the far half of the cell. If they are counted, then by r²SCAN's own states, at +6, +5, +4, +3, +2, +1, 0, −1, −2, −3 and −4, (+6/+3) lies 1.40 eV above the valence-band top, (−1/−3) lies 0.28 eV below the conduction-band bottom, the uncounted state at a charge of +5 misses being stable by 0.59 eV and the uncounted state at a charge of −4 misses being stable by 0.12 eV.", "The chemical potentials rest on energies at 0 K in r²SCAN, by our DFT code, of the elements, the host and any competing phases, each relaxed within its symmetry and searched for lower magnetic states in small cells. Those phases were picked from lists of known and predicted crystals by earlier calculations and learned potentials' estimates, so one may have been missed. Unmeasured cells that seem to be only the host with a little of the guest weren't counted.", "Only the nearest neighbours are listed, so longer bonds may be left out."], "on HSE06": ["The defect's levels aren't settled, since at a charge of +6, +5, −3 and −4 a rearrangement reached the far half of the cell. Started from the same rearrangement, the perfect supercell gains nothing that matters in PBEsol, so the rearrangement is the defect's own, and reaches too far for this cell. The study goes on without counting those runs of the defect, so none of the numbers below is settled. That leaves no calculated state at a charge of −3 and −4, though one there may be stable. It may lie far lower, so any formation energy below may be far too high, and any charge beyond those that were calculated is a guess.", "Our DFT code then relaxed the perfect cell and 16 of the defect's structures in HSE06, on the same lattice. The perfect cell's atoms moved by up to 0.02 Å, which gained 0.09 eV, and the defect's structures were given the same moves beforehand. The valence-band top and the gap of 4.20 eV are HSE06's by our DFT code for the crystal's own cell, whose atoms were relaxed likewise, but on a k-mesh and with its symmetry kept. That widened the gap by 0.03 eV.", "At each structure's end our DFT code searched for a lower electronic state, with the net spin free. The atoms were held in that search, so it can miss a state that is lower only once they have moved. For the states that count it found none more than 0.03 eV lower.", "At a charge of +1 the defect was also relaxed from the structure and spin that it has in DD-RSH-CAM, which gave the state that counts, whose gain on relaxing is from there.", "At a charge of +4, with two unpaired electrons and 91% of the atoms' spin on one Cr, it has 4 O at 1.68 to 1.91 Å, and one Te atom has moved 0.8 Å away from it. At a charge of +3, with three unpaired electrons and 92% of the atoms' spin on one Cr, it has 5 O at 1.88 to 2.10 Å. At a charge of +2, with four unpaired electrons and 88% of the atoms' spin on one Cr, it has 4 O at 1.94 to 2.12 Å. At a charge of −1, with three unpaired electrons and 88% of the atoms' spin on one Cr, it has 3 O at 1.88 Å, and one Te atom has moved 1.4 Å away from it.", "The defect's own relaxation in HSE06 gained 0.10 eV at +6, 0.07 eV at +5, 0.04 eV at +4, 0.03 eV at +3, 0.03 eV at +2, 0.05 eV at +1, 0.04 eV at 0, 0.04 eV at −1 and 0.10 eV at −2.", "At a charge of +3 the defect can capture an electron from the conduction-band bottom, which frees 2.28 eV. Its luminescence isn't settled, since its levels aren't, so these numbers are only for information. The atoms then move, by 5.2 amu^½ Å in mass-weighted distance, and give 1.36 eV to phonons, so the emission peaks at 0.92 eV. Of that relaxation, 0.27 eV is the correction for the cell's size, mostly for the ions' polarisation beyond it. The motion and its forces are only those within the cell. By the forces that set off that motion, the phonons' mean energy is 53 meV, and so the Huang–Rhys factor is 25. That makes the band 0.64 eV wide at half its height in the cold, and 0.72 eV at 300 K. The two states' parabolas cross 0.15 eV up, which is the classical barrier to capture without light. Any error in HSE06's gap passes into these energies.", "At a charge of +6, +5, 0, −2, −3 and −4 at least one starting structure didn't settle, or moved atoms too far out for this cell, and is left out. Where Cr has a partly filled d or f shell, its levels are less sure, since its starting structures and spins come from semilocal functionals, and a hybrid too can misplace such a shell.", "These further numbers aren't settled. States at a charge of +6, +5, −3 and −4 aren't counted, since a rearrangement reached the far half of the cell before the hybrid's own relaxation. If they are counted, then by HSE06's own states, at +6, +5, +4, +3, +2, +1, 0, −1, −2, −3 and −4, (+6/+3) lies 0.96 eV above the valence-band top, (−1/−3) lies 0.80 eV below the conduction-band bottom, the uncounted state at a charge of +5 misses being stable by 0.65 eV and the uncounted state at a charge of −4 misses being stable by 1.06 eV.", "Only the nearest neighbours are listed, so longer bonds may be left out."], "on DD-RSH-CAM": ["The defect's levels aren't settled, since at a charge of +6, +5, −3 and −4 a rearrangement reached the far half of the cell. Started from the same rearrangement, the perfect supercell gains nothing that matters in PBEsol, so the rearrangement is the defect's own, and reaches too far for this cell. The study goes on without counting those runs of the defect, so none of the numbers below is settled. That leaves no calculated state at a charge of −3 and −4, though one there may be stable. It may lie far lower, so any formation energy below may be far too high, and any charge beyond those that were calculated is a guess.", "Our DFT code then relaxed the perfect cell and 15 of the defect's structures in DD-RSH-CAM, on the same lattice. The perfect cell's atoms moved by up to 0.05 Å, which gained 0.74 eV, and the defect's structures were given the same moves beforehand. The valence-band top and the gap of 4.97 eV are DD-RSH-CAM's by our DFT code for the crystal's own cell, whose atoms were relaxed likewise, but on a k-mesh and with its symmetry kept. That widened the gap by 0.08 eV. DD-RSH-CAM's share of exact exchange falls from 100% at short range to 20% at long range, which is the inverse of the crystal's electronic permittivity, and is half way between at 0.4 Å.", "At each structure's end our DFT code searched for a lower electronic state, with the net spin free. The atoms were held in that search, so it can miss a state that is lower only once they have moved. For the states that count it found none more than 0.03 eV lower.", "Its levels in DD-RSH-CAM aren't settled, since not every run finished soundly.", "That puts (+4/+3) 3.19 eV, (+3/+2) 1.90 eV, (+2/−1) 1.42 eV and (−1/−2) 0.26 eV below HSE06's conduction-band bottom.", "These further numbers aren't settled. States at a charge of +6, +5, −3 and −4 aren't counted, since a rearrangement reached the far half of the cell before the hybrid's own relaxation. A state at a charge of −2 isn't counted, since in the hybrid even the atoms far from the defect moved a long way. If they are counted, then by DD-RSH-CAM's own states, at +6, +5, +4, +3, +2, +1, 0, −1, −2, −3 and −4, (+6/+3) lies 0.50 eV above the valence-band top, (+3/+2) lies 2.15 eV above the valence-band top, (+2/−1) lies 1.66 eV below the conduction-band bottom, (−1/−2) lies 1.46 eV below the conduction-band bottom, the uncounted state at a charge of +5 misses being stable by 0.16 eV, the uncounted state at a charge of −3 misses being stable by 0.55 eV and the uncounted state at a charge of −4 misses being stable by 0.40 eV."]}, "run_times": ["HSE06 single point, with a search for lower states, in our DFT code, 2 runs (48 to 49 atoms): 151 to 747 s each on 8 vCPUs (AMD EPYC, Intel Xeon).", "HSE06 relaxation, with a search for lower states, in our DFT code, 18 runs (48 to 49 atoms): 140 to 6,337 s each on 8 vCPUs (AMD EPYC, Intel Xeon).", "HSE06 band edges of the host in our DFT code (12 atoms): 13 s on 16 vCPUs (AMD EPYC).", "HSE06 relaxation of the host's own cell in our DFT code (12 atoms): 64 s on 8 vCPUs (Intel Xeon).", "HSE06 band edges of the host in our DFT code (12 atoms): 73 s on 8 vCPUs (Intel Xeon).", "DD-RSH-CAM single point, with a search for lower states, in our DFT code (48 atoms): 201 s on 8 vCPUs (AMD EPYC).", "DD-RSH-CAM relaxation, with a search for lower states, in our DFT code, 17 runs (48 to 49 atoms): 189 to 9,778 s each on 8 vCPUs (AMD EPYC, Intel Xeon).", "DD-RSH-CAM band edges of the host in our DFT code (12 atoms): 32 s on 16 vCPUs (AMD EPYC).", "DD-RSH-CAM relaxation of the host's own cell in our DFT code (12 atoms): 380 s on 8 vCPUs (Intel Xeon).", "DD-RSH-CAM band edges of the host in our DFT code (12 atoms): 66 s on 8 vCPUs (AMD EPYC)."]}